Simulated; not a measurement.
{"title": "The residual resistivity of Cu (fcc) with Cl on sites of Cu, 5.8 for each 100 of all its sites", "composition, at.%": {"Cu": 94.2, "Cl": 5.8}, "the perfect crystal": "Cu (fcc), Fm-3m (225)", "series": ["The residual resistivity of Cu (fcc) with Cl on sites of Cu", "The residual resistivity of Cu (fcc) with defects, about 6 for each 100 of all the crystal's sites", "The residual resistivity of metals with Cl on sites of the host, about 6 for each 100 of all the crystal's sites"], "method": "The Kubo–Greenwood formula, summed by our own script on the levels and velocities of plane-wave PAW DFT in VASP 6.6.1, in r²SCAN, PBEsol and LDA, all on structures that PBEsol relaxed at 400 eV on 2×2×2 k-points. Each method has one self-consistent run on each cell, on 8 other inequivalent k-points, at 400 eV, with a Gaussian smearing of 0.1 eV and the PBE PAW datasets Cl and Cu. The runs have no spin, and no moments were tried. A periodic cell conducts perfectly by itself, so each one's conductivity, as a mean over directions, was summed with an added scattering rate η of 0.1 to 0.5 eV (a Lorentzian's half width), and fitted to 1/(ρ + aη) + cη. The result is the cells' mean ρ, and the extrapolation is our own. The atoms are at rest, so it leaves out phonons, as well as grain boundaries, surfaces, spin–orbit coupling and localisation beyond the cell.", "structures found by": "Three supercells of different shapes each had 208 Cu sites. In each, 12 random Cu atoms were replaced by Cl. Each cell was shaken and relaxed on the learned potential PET-MAD, and PBEsol then relaxed its atoms and its cell. The disorder is frozen in, and wasn't annealed. We didn't calculate whether the crystal would hold so much, or would hold it in this form, so a real film may instead have other defects, clusters or a second phase.", "our tests": "We compared about 680 of our results with about 3 defects for each 100 sites, in PBEsol, with the dilute limit by another method and program, which they needn't match exactly. In hosts with ample carriers, about 530 defects with no spin gave a median of 0.99 times that limit, with four fifths between 0.78 and 1.22 times, and all between 0.3 and 2.5. Another 70 weak scatterers, whose limit is under 5 µΩ·cm, gave 0.8 to 2.3 times, and 34 that were run with spin 0.2 to 1.9. In semimetals and other hosts with few carriers, 46 gave 0.1 to 3.3 times. That leaves out the cases that we call unresolved and ten whose guests lay in another place, and no larger amount was compared. The functionals share these errors, so their spread is no bound on them.", "lab check": "This method narrowly passed its lab check on crystals. r²SCAN (or PBEsol, for three with moments) was off by a factor of 1.32 on average, where our limit for passing is 1.35, against the measured residual resistivities of 21 crystals with 2 to 26% of vacancies or solutes. It gave 0.6 to 1.3 times the measured value, but 3.5 times for one nitride whose perfect crystal is unstable. It put in the right order all ten pairs that differ only in amount, and whose measured values differ by over 20%. None had interstitials or exchanged atoms, and none was of NiAl, TiN, Ru, Mo, Rh or Ir.", "results": {"r²SCAN": {"the residual resistivity, in µΩ·cm": 51.9, "the same from each cell alone, µΩ·cm": [57.0, 50.2, 48.5], "the same from η of 0.2 to 0.6 eV, µΩ·cm": 52.9, "the same for the perfect crystal, which should give zero, µΩ·cm": 0.0, "states at the Fermi level, per eV and atom": 0.26, "the perfect crystal's states there": 0.29}, "PBEsol": {"the residual resistivity, in µΩ·cm": 51.2, "the same from each cell alone, µΩ·cm": [56.0, 50.4, 47.3], "the same from η of 0.2 to 0.6 eV, µΩ·cm": 52.0, "the same for the perfect crystal, which should give zero, µΩ·cm": 0.0, "states at the Fermi level, per eV and atom": 0.28, "the perfect crystal's states there": 0.31}, "LDA": {"the residual resistivity, in µΩ·cm": 50.7, "the same from each cell alone, µΩ·cm": [55.3, 49.9, 46.9], "the same from η of 0.2 to 0.6 eV, µΩ·cm": 51.6, "the same for the perfect crystal, which should give zero, µΩ·cm": 0.0, "states at the Fermi level, per eV and atom": 0.28, "the perfect crystal's states there": 0.31}}, "the methods' range, as % of their mean": 2, "the resistivity over the number of defects for each 100 of all the sites, µΩ·cm": {"r²SCAN": 9.0, "PBEsol": 8.9, "LDA": 8.8}, "each element's rough share of the states at the Fermi level within the atoms' spheres, in r²SCAN, %": {"Cu": 97, "Cl": 3}, "the relaxed cells, in PBEsol": {"density, g/cm³": 8.73, "the perfect crystal's density, g/cm³": 9.37, "swelling over the perfect crystal with as many sites, % by volume (unsure by 0.5 points or more)": 4.6, "the largest principal strain of any cell against the perfect crystal, at equal volumes, % (unsure by up to 2 points)": 0.8, "rms move of the atoms from their sites, Å": 0.16, "shortest and typical distance from an atom of the first element to the nearest of the second, Å": {"Cl–Cl": [2.84, 3.09], "Cl–Cu": [2.28, 2.38], "Cu–Cu": [2.31, 2.47]}}, "the first cell": {"vectors, Å": [[3.629, -9.02, 9.005], [3.606, -7.234, -10.815], [12.65, 5.411, 0.019]], "atoms, Å": [["Cl", 16.54, -10.85, -1.81], ["Cl", 8.84, -6.97, -5.39], ["Cl", 10.45, -11.06, -0.11], ["Cl", 14.39, -7.26, 0.24], ["Cl", 12.69, -10.36, 1.66], ["Cl", 7.53, -3.85, -6.91], ["Cl", 5.68, -8.95, -3.75], ["Cl", 14.37, 0.11, -3.45], ["Cl", 14.55, 0.01, -0.23], ["Cl", 7.16, -1.94, -1.83], ["Cl", 6.85, -3.58, 3.47], ["Cl", 9.0, -3.83, 5.31], ["Cu", 16.25, -3.63, -9.01], ["Cu", 16.26, -5.45, -7.23], ["Cu", 16.27, -7.22, -5.43], ["Cu", 14.48, -10.85, -3.66], ["Cu", 16.26, -8.99, -3.66], ["Cu", 18.06, -7.24, -3.63], ["Cu", 14.49, -12.69, -1.86], ["Cu", 18.11, -8.96, -1.8], ["Cu", 10.92, -5.44, -9.04], ["Cu", 12.67, -3.69, -8.97], ["Cu", 14.51, -1.84, -8.93], ["Cu", 8.96, -8.97, -7.3], ["Cu", 10.92, -7.23, -7.25], ["Cu", 12.7, -5.46, -7.2], ["Cu", 14.46, -3.67, -7.22], ["Cu", 9.0, -10.86, -5.36], ["Cu", 10.84, -8.94, -5.35], ["Cu", 12.66, -7.23, -5.4], ["Cu", 14.47, -5.45, -5.4], ["Cu", 16.21, -3.67, -5.44], ["Cu", 9.03, -12.68, -3.62], ["Cu", 10.82, -10.85, -3.59], ["Cu", 12.65, -8.99, -3.58], ["Cu", 14.47, -7.24, -3.6], ["Cu", 16.24, -5.47, -3.6], ["Cu", 9.0, -14.46, -1.82], ["Cu", 10.86, -12.72, -1.87], ["Cu", 12.72, -10.86, -1.87], ["Cu", 14.46, -9.05, -1.88], ["Cu", 16.31, -7.22, -1.83], ["Cu", 14.52, -10.89, -0.02], ["Cu", 16.35, -9.03, 0.07], ["Cu", 18.08, -7.23, 0.03], ["Cu", 5.36, -7.21, -9.03], ["Cu", 7.2, -5.48, -9.08], ["Cu", 9.17, -3.71, -9.15], ["Cu", 5.37, -9.04, -7.24], ["Cu", 7.12, -7.26, -7.3], ["Cu", 9.18, -5.46, -7.35], ["Cu", 10.94, -3.66, -7.2], ["Cu", 12.69, -1.85, -7.17], ["Cu", 14.46, -0.02, -7.16], ["Cu", 5.39, -10.92, -5.49], ["Cu", 7.24, -9.14, -5.54], ["Cu", 10.94, -5.39, -5.4], ["Cu", 12.7, -3.64, -5.38], ["Cu", 14.49, -1.89, -5.42], ["Cu", 7.23, -10.92, -3.63], ["Cu", 9.05, -9.07, -3.58], ["Cu", 10.87, -7.19, -3.58], ["Cu", 12.68, -5.43, -3.59], ["Cu", 14.49, -3.66, -3.61], ["Cu", 7.19, -12.64, -1.84], ["Cu", 8.94, -10.85, -1.89], ["Cu", 10.84, -8.97, -1.87], ["Cu", 12.63, -7.17, -1.84], ["Cu", 14.47, -5.41, -1.82], ["Cu", 16.25, -3.67, -1.74], ["Cu", 7.18, -14.46, -0.01], ["Cu", 8.88, -12.76, -0.03], ["Cu", 12.61, -8.99, -0.2], ["Cu", 16.33, -5.4, 0.04], ["Cu", 14.63, -9.05, 1.93], ["Cu", 16.38, -7.2, 1.92], ["Cu", 3.58, -7.25, -7.21], ["Cu", 5.33, -5.45, -7.24], ["Cu", 5.32, -7.21, -5.47], ["Cu", 7.01, -5.44, -5.3], ["Cu", 9.16, -3.61, -5.28], ["Cu", 10.95, -1.85, -5.32], ["Cu", 12.69, -0.02, -5.36], ["Cu", 7.23, -7.14, -3.44], ["Cu", 9.05, -5.37, -3.48], ["Cu", 10.88, -3.65, -3.56], ["Cu", 12.66, -1.9, -3.55], ["Cu", 5.42, -10.87, -1.78], ["Cu", 7.28, -9.03, -1.72], ["Cu", 9.05, -7.22, -1.76], ["Cu", 10.86, -5.43, -1.78], ["Cu", 12.66, -3.66, -1.77], ["Cu", 14.47, -1.98, -1.77], ["Cu", 7.19, -10.84, 0.01], ["Cu", 9.03, -8.97, 0.03], ["Cu", 10.84, -7.21, 0.01], ["Cu", 12.61, -5.38, 0.02], ["Cu", 14.46, -3.66, 0.06], ["Cu", 7.21, -12.62, 1.81], ["Cu", 8.94, -10.78, 1.86], ["Cu", 10.79, -8.91, 1.86], ["Cu", 12.6, -7.15, 1.9], ["Cu", 14.49, -5.36, 1.9], ["Cu", 16.27, -3.62, 1.83], ["Cu", 12.69, -9.0, 3.69], ["Cu", 14.49, -7.2, 3.65], ["Cu", 16.28, -5.38, 3.63], ["Cu", 3.63, -5.42, -5.42], ["Cu", 5.31, -3.57, -5.35], ["Cu", 7.18, -1.76, -5.3], ["Cu", 3.61, -7.27, -3.58], ["Cu", 5.37, -5.4, -3.55], ["Cu", 7.22, -3.65, -3.61], ["Cu", 9.1, -1.81, -3.61], ["Cu", 10.85, -0.02, -3.6], ["Cu", 12.6, 1.89, -3.59], ["Cu", 5.41, -7.21, -1.71], ["Cu", 7.23, -5.4, -1.74], ["Cu", 9.11, -3.64, -1.75], ["Cu", 10.87, -1.83, -1.77], ["Cu", 12.52, -0.01, -1.78], ["Cu", 5.45, -9.04, 0.01], ["Cu", 7.23, -7.23, 0.01], ["Cu", 9.04, -5.41, 0.02], ["Cu", 10.85, -3.64, 0.02], ["Cu", 12.62, -1.88, 0.03], ["Cu", 5.43, -10.8, 1.81], ["Cu", 7.22, -9.01, 1.8], ["Cu", 9.03, -7.22, 1.8], ["Cu", 10.84, -5.41, 1.82], ["Cu", 12.66, -3.63, 1.83], ["Cu", 14.45, -1.87, 1.85], ["Cu", 7.21, -10.78, 3.61], ["Cu", 9.04, -9.01, 3.61], ["Cu", 10.87, -7.21, 3.65], ["Cu", 12.66, -5.4, 3.64], ["Cu", 14.46, -3.61, 3.64], ["Cu", 12.7, -7.23, 5.41], ["Cu", 14.47, -5.39, 5.41], ["Cu", 16.27, -3.58, 5.4], ["Cu", 5.47, -12.56, 3.6], ["Cu", 3.63, -3.52, -3.56], ["Cu", 5.35, -1.74, -3.63], ["Cu", 7.25, 0.04, -3.6], ["Cu", 3.72, -5.45, -1.79], ["Cu", 5.35, -3.63, -1.76], ["Cu", 9.12, 0.02, -1.79], ["Cu", 10.86, 1.82, -1.8], ["Cu", 12.63, 3.65, -1.79], ["Cu", 3.66, -7.31, 0.04], ["Cu", 5.45, -5.42, 0.04], ["Cu", 7.25, -3.63, 0.06], ["Cu", 9.11, -1.81, 0.05], ["Cu", 10.86, -0.01, 0.02], ["Cu", 12.61, 1.84, 0.02], ["Cu", 5.42, -7.23, 1.8], ["Cu", 7.26, -5.48, 1.78], ["Cu", 9.08, -3.61, 1.78], ["Cu", 10.87, -1.82, 1.83], ["Cu", 12.62, -0.02, 1.83], ["Cu", 5.42, -9.0, 3.59], ["Cu", 7.23, -7.24, 3.6], ["Cu", 9.09, -5.53, 3.56], ["Cu", 10.88, -3.61, 3.58], ["Cu", 12.66, -1.81, 3.61], ["Cu", 14.45, -0.04, 3.58], ["Cu", 5.42, -10.75, 5.39], ["Cu", 7.22, -8.99, 5.41], ["Cu", 9.05, -7.26, 5.41], ["Cu", 10.92, -5.48, 5.43], ["Cu", 12.66, -3.6, 5.4], ["Cu", 14.45, -1.79, 5.4], ["Cu", 10.89, -7.24, 7.21], ["Cu", 12.68, -5.46, 7.15], ["Cu", 14.52, -3.59, 7.14], ["Cu", 1.78, -3.42, -1.79], ["Cu", 3.59, -1.74, -1.79], ["Cu", 5.38, 0.05, -1.79], ["Cu", 3.62, -3.53, 0.0], ["Cu", 5.38, -1.75, 0.05], ["Cu", 7.27, 0.03, 0.01], ["Cu", 9.07, 1.79, -0.01], ["Cu", 10.88, 3.55, 0.0], ["Cu", 3.63, -5.44, 1.83], ["Cu", 5.33, -3.61, 1.7], ["Cu", 7.28, -1.74, 1.75], ["Cu", 9.09, 0.0, 1.78], ["Cu", 10.86, 1.79, 1.8], ["Cu", 3.6, -7.23, 3.59], ["Cu", 5.38, -5.51, 3.61], ["Cu", 9.1, -1.72, 3.58], ["Cu", 10.87, 0.0, 3.61], ["Cu", 5.39, -7.24, 5.4], ["Cu", 7.19, -5.56, 5.46], ["Cu", 10.89, -1.75, 5.41], ["Cu", 5.4, -9.0, 7.2], ["Cu", 7.21, -7.25, 7.22], ["Cu", 9.06, -5.5, 7.26], ["Cu", 1.77, -1.76, 0.02], ["Cu", 3.58, 0.0, -0.01], ["Cu", 5.43, 1.75, -0.01], ["Cu", 1.78, -3.59, 1.81], ["Cu", 3.56, -1.79, 1.78], ["Cu", 5.44, 0.01, 1.77], ["Cu", 3.56, -3.64, 3.55], ["Cu", 3.61, -5.43, 5.37], ["Cu", 3.6, -7.21, 7.19], ["Cu", 19.87, -10.83, -1.8]]}, "run_times": ["relaxations with the learned potential PET-MAD, and not DFT, 4 runs (208 atoms): 42 to 136 s each on 4 vCPUs (AMD EPYC).", "PBEsol relaxation, in VASP, 8 runs (208 atoms): 903 to 7,948 s each on 32 vCPUs (AMD EPYC, Intel Xeon).", "r²SCAN single point with optical matrix elements, in VASP, 6 runs (208 atoms): 2,275 to 6,362 s each on 32 vCPUs (AMD EPYC, Intel Xeon).", "PBEsol single point with optical matrix elements, in VASP, 6 runs (208 atoms): 2,152 to 4,040 s each on 32 vCPUs (AMD EPYC, Intel Xeon).", "LDA single point with optical matrix elements, in VASP, 6 runs (208 atoms): 2,284 to 4,137 s each on 32 vCPUs (AMD EPYC, Intel Xeon)."]}